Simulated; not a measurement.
{"series": "O at the interfaces of Ir (fcc)", "what_changes": "the other material or the faces that meet", "about": "These values are gathered from the members' own records, and the series may have further members that aren't given here. A pair of members is compared in the methods that have both. The methods disagree on it if two put it in opposite orders, each by more than any stated margin, and it's otherwise too close to tell if one is within that margin. Signs are counted likewise. A percentage is null where the mean size is within the margin. Agreement between methods doesn't show that they're right.", "quantities": [{"quantity": "segregation energy, in eV: the guest's lowest form at the interface less its lowest in the bulk, so negative where it's bound", "methods_and_checks": [{"for": ["coincidence interface of Ir(111) with two sheets of graphene"], "about": "r²SCAN+rVV10 relaxations, from a learned potential's search, with the other methods as single points on those structures, scaled to their own lattices. They're at 0 K, with one guest in a small periodic cell. In our tests on 6 cases at interfaces, twice the area moved the lowest segregation energy by 0.04 eV on average (8% of the mean size, and at most 0.11 eV), and the change in the work of separation by 0.07 eV on average (8% of the mean size, and at most 0.18 eV). Harder searches on other potentials found a form over 0.05 eV lower, in the bulk or at the interface, in none of 20 random cases, and on the faces in 4 of 20. None of those tests had a compound wire or SiO2. Too few measurements could be compared to pass or fail our segregation energies at interfaces. Against the only one, a loosely measured enthalpy at Al's interface with Al₂O₃, r²SCAN bound the guest too weakly, by 57% of the measured size."}, {"for": ["coincidence interface of Ir(111) with Al-terminated α-Al2O3(0001)", "coincidence interface of Ir(111) with TiN(001)", "coincidence interface of Ir(111) with β-Si3N4(0001)", "coincidence interface of Ir(111) with N-terminated TiN(111)", "coincidence interface of Ir(111) with N-terminated WC-type TaN(0001)", "coincidence interface of Ir(111) with O-terminated α-quartz SiO2(0001)", "coincidence interface of Ir(111) with N-terminated wurtzite AlN(000-1)", "coincidence interface of Ir(111) with Si-terminated 3C-SiC(111)", "coherent interface of Ir(111) with Ru(0001)", "coincidence interface of Ir(111) with Ti(0001)", "coincidence interface of Ir(111) with bcc Ta(110)", "coincidence interface of Ir(111) with Ti-terminated TiN(111)", "coincidence interface of Ir(111) with Ta-terminated WC-type TaN(0001)"], "about": "r²SCAN relaxations, from a learned potential's search, with the other methods as single points on those structures, scaled to their own lattices. They're at 0 K, with one guest in a small periodic cell. In our tests on 6 cases at interfaces, twice the area moved the lowest segregation energy by 0.04 eV on average (8% of the mean size, and at most 0.11 eV), and the change in the work of separation by 0.07 eV on average (8% of the mean size, and at most 0.18 eV). Harder searches on other potentials found a form over 0.05 eV lower, in the bulk or at the interface, in none of 20 random cases, and on the faces in 4 of 20. None of those tests had a compound wire or SiO2. Too few measurements could be compared to pass or fail our segregation energies at interfaces. Against the only one, a loosely measured enthalpy at Al's interface with Al₂O₃, r²SCAN bound the guest too weakly, by 57% of the measured size."}, {"for": ["coincidence interface of Ir(111) with hcp Co(0001)"], "about": "In our tests on 6 cases at interfaces, twice the area moved the lowest segregation energy by 0.04 eV on average (8% of the mean size, and at most 0.11 eV), and the change in the work of separation by 0.07 eV on average (8% of the mean size, and at most 0.18 eV). Harder searches on other potentials found a form over 0.05 eV lower, in the bulk or at the interface, in none of 20 random cases, and on the faces in 4 of 20. None of those tests had a compound wire or SiO2. Too few measurements could be compared to pass or fail our segregation energies at interfaces. Against the only one, a loosely measured enthalpy at Al's interface with Al₂O₃, r²SCAN bound the guest too weakly, by 57% of the measured size."}], "members": [{"member": "coincidence interface of Ir(111) with two sheets of graphene", "r²SCAN+rVV10": -3.7, "rev-vdW-DF2": -3.57, "RPBE+D4": -4.34}, {"member": "coincidence interface of Ir(111) with Al-terminated α-Al2O3(0001)", "r²SCAN": -1.75, "PBEsol": -1.86, "RPBE": -1.69}, {"member": "coincidence interface of Ir(111) with TiN(001)", "r²SCAN": -2.58, "PBEsol": -2.68, "RPBE": -2.43}, {"member": "coincidence interface of Ir(111) with β-Si3N4(0001)", "r²SCAN": -3.92, "PBEsol": -3.84, "RPBE": -3.59}, {"member": "coincidence interface of Ir(111) with N-terminated TiN(111)", "r²SCAN": -2.56, "PBEsol": -2.75, "RPBE": -2.36}, {"member": "coincidence interface of Ir(111) with N-terminated WC-type TaN(0001)", "note": "In PBEsol, at the interface, there's no value. Another form or spin state lies over 0.05 eV below r²SCAN's lowest there, in that method.", "r²SCAN": -2.27, "RPBE": -2.29}, {"member": "coincidence interface of Ir(111) with O-terminated α-quartz SiO2(0001)", "note": "In RPBE, at the interface, there's no value. Another form or spin state lies over 0.05 eV below r²SCAN's lowest there, in that method.", "r²SCAN": -2.93, "PBEsol": -3.05}, {"member": "coincidence interface of Ir(111) with N-terminated wurtzite AlN(000-1)", "note": "A form at the interface that relaxed about 1.2 eV lower isn't counted, since in it the materials mixed.", "r²SCAN": -2.17, "PBEsol": -2.21, "RPBE": -1.92}, {"member": "coincidence interface of Ir(111) with hcp Co(0001)"}, {"member": "coincidence interface of Ir(111) with Si-terminated 3C-SiC(111)", "r²SCAN": -2.44, "PBEsol": -2.57, "RPBE": -2.38}, {"member": "coherent interface of Ir(111) with Ru(0001)", "r²SCAN": -0.71, "PBEsol": -0.79, "RPBE": -0.71}, {"member": "coincidence interface of Ir(111) with Ti(0001)", "note": "Some forms at the interface were set aside, since their host stayed below the clean cell's energy without the guest. So that cell isn't its own lowest form. A form at the interface that relaxed about 1.1 eV lower isn't counted, since in it the guest had moved into a grain. In its lowest form at the interface the guest has slipped into or just under the first layer of the Ti, and deeper places there may be lower still.", "r²SCAN": -6.74, "PBEsol": -6.82, "RPBE": -6.29}, {"member": "coincidence interface of Ir(111) with bcc Ta(110)", "r²SCAN": -5.54, "PBEsol": -5.62, "RPBE": -5.08}, {"member": "coincidence interface of Ir(111) with Ti-terminated TiN(111)", "r²SCAN": -3.21, "PBEsol": -3.25, "RPBE": -2.91}, {"member": "coincidence interface of Ir(111) with Ta-terminated WC-type TaN(0001)", "r²SCAN": -4.53, "PBEsol": -4.56, "RPBE": -4.25}]}, {"quantity": "change in the ideal work of separation, in eV for each guest, when the interface is parted into two free faces, with the guest on the face of the wire", "methods_and_checks": [{"for": ["coincidence interface of Ir(111) with two sheets of graphene"], "about": "r²SCAN+rVV10 relaxations, from a learned potential's search, with the other methods as single points on those structures, scaled to their own lattices. They're at 0 K, with one guest in a small periodic cell. In our tests on 6 cases at interfaces, twice the area moved the lowest segregation energy by 0.04 eV on average (8% of the mean size, and at most 0.11 eV), and the change in the work of separation by 0.07 eV on average (8% of the mean size, and at most 0.18 eV). Harder searches on other potentials found a form over 0.05 eV lower, in the bulk or at the interface, in none of 20 random cases, and on the faces in 4 of 20. None of those tests had a compound wire or SiO2. This sort missed its lab check, of the sign of a guest's effect on adhesion. With the guest in the lowest form that counted on either face, r²SCAN (in some cases r²SCAN+rVV10) had the right sign in 12 of 13 cases where it lowers a measured adhesion, and in 6 of 11 where it raises one (3 of 11 before we found values on oxides' faces unsound, and stopped counting them). With the guest kept on the wire's face those were 9 of 13 and 9 of 11. Most of the measurements are loose, and a bare face can be far more reactive than a real one."}, {"for": ["coincidence interface of Ir(111) with Al-terminated α-Al2O3(0001)", "coincidence interface of Ir(111) with TiN(001)", "coincidence interface of Ir(111) with β-Si3N4(0001)", "coincidence interface of Ir(111) with N-terminated TiN(111)", "coincidence interface of Ir(111) with N-terminated WC-type TaN(0001)", "coincidence interface of Ir(111) with O-terminated α-quartz SiO2(0001)", "coincidence interface of Ir(111) with Si-terminated 3C-SiC(111)", "coherent interface of Ir(111) with Ru(0001)", "coincidence interface of Ir(111) with Ti(0001)", "coincidence interface of Ir(111) with bcc Ta(110)", "coincidence interface of Ir(111) with Ti-terminated TiN(111)", "coincidence interface of Ir(111) with Ta-terminated WC-type TaN(0001)"], "about": "r²SCAN relaxations, from a learned potential's search, with the other methods as single points on those structures, scaled to their own lattices. They're at 0 K, with one guest in a small periodic cell. In our tests on 6 cases at interfaces, twice the area moved the lowest segregation energy by 0.04 eV on average (8% of the mean size, and at most 0.11 eV), and the change in the work of separation by 0.07 eV on average (8% of the mean size, and at most 0.18 eV). Harder searches on other potentials found a form over 0.05 eV lower, in the bulk or at the interface, in none of 20 random cases, and on the faces in 4 of 20. None of those tests had a compound wire or SiO2. This sort missed its lab check, of the sign of a guest's effect on adhesion. With the guest in the lowest form that counted on either face, r²SCAN (in some cases r²SCAN+rVV10) had the right sign in 12 of 13 cases where it lowers a measured adhesion, and in 6 of 11 where it raises one (3 of 11 before we found values on oxides' faces unsound, and stopped counting them). With the guest kept on the wire's face those were 9 of 13 and 9 of 11. Most of the measurements are loose, and a bare face can be far more reactive than a real one."}, {"for": ["coincidence interface of Ir(111) with hcp Co(0001)"], "about": "In our tests on 6 cases at interfaces, twice the area moved the lowest segregation energy by 0.04 eV on average (8% of the mean size, and at most 0.11 eV), and the change in the work of separation by 0.07 eV on average (8% of the mean size, and at most 0.18 eV). Harder searches on other potentials found a form over 0.05 eV lower, in the bulk or at the interface, in none of 20 random cases, and on the faces in 4 of 20. None of those tests had a compound wire or SiO2. This sort missed its lab check, of the sign of a guest's effect on adhesion. With the guest in the lowest form that counted on either face, r²SCAN (in some cases r²SCAN+rVV10) had the right sign in 12 of 13 cases where it lowers a measured adhesion, and in 6 of 11 where it raises one (3 of 11 before we found values on oxides' faces unsound, and stopped counting them). With the guest kept on the wire's face those were 9 of 13 and 9 of 11. Most of the measurements are loose, and a bare face can be far more reactive than a real one."}], "members": [{"member": "coincidence interface of Ir(111) with two sheets of graphene", "r²SCAN+rVV10": -0.25, "rev-vdW-DF2": -0.22, "RPBE+D4": -0.33}, {"member": "coincidence interface of Ir(111) with Al-terminated α-Al2O3(0001)", "r²SCAN": -2.0, "PBEsol": -2.21, "RPBE": -2.02}, {"member": "coincidence interface of Ir(111) with TiN(001)", "r²SCAN": -1.17, "PBEsol": -1.4, "RPBE": -1.28}, {"member": "coincidence interface of Ir(111) with β-Si3N4(0001)", "note": "So its faces are metastable, and the value of a guest that disturbs them is unsure by up to about 0.8 eV. The bare Si3N4 is rough and soft. ", "r²SCAN": 0.19, "PBEsol": -0.2, "RPBE": -0.1}, {"member": "coincidence interface of Ir(111) with N-terminated TiN(111)", "r²SCAN": -2.02, "PBEsol": -2.15, "RPBE": -2.24}, {"member": "coincidence interface of Ir(111) with N-terminated WC-type TaN(0001)", "note": "In PBEsol, at the interface, there's no value. Another form or spin state lies over 0.05 eV below r²SCAN's lowest there, in that method. Relaxed again without the guest, the host of the form on the TaN ends in another form, 0.55 eV below the clean parted cell in r²SCAN. The guest's energies there count from that host, whose final single point has forces of up to 0.56 eV/Å. If it takes that form only once the guest has gone, they're too high by as much. In r²SCAN, on the faces, the cell without the guest is magnetic, which may be an artefact. So its faces are metastable, and the value of a guest that disturbs them is unsure by up to about 0.5 eV.", "r²SCAN": -2.31, "RPBE": -2.33}, {"member": "coincidence interface of Ir(111) with O-terminated α-quartz SiO2(0001)", "note": "In RPBE, at the interface, there's no value. Another form or spin state lies over 0.05 eV below r²SCAN's lowest there, in that method. So its faces are metastable, and the value of a guest that disturbs them is unsure by up to about 3.6 eV. The bare oxygen-rich face is far more reactive than a real one, and the lowest way of pairing its oxygens wasn't searched for.", "r²SCAN": -0.8, "PBEsol": -1.01}, {"member": "coincidence interface of Ir(111) with hcp Co(0001)"}, {"member": "coincidence interface of Ir(111) with Si-terminated 3C-SiC(111)", "note": "In r²SCAN, PBEsol and RPBE, on the faces, the cell without the guest is magnetic, and the guest can change its moments. The clean Ir parts more easily within itself, so this isn't where the joint would break, and its own atoms may also gain by staying on the other face. ", "r²SCAN": -1.31, "PBEsol": -1.52, "RPBE": -1.34}, {"member": "coherent interface of Ir(111) with Ru(0001)", "note": "The clean Ir parts more easily within itself, so this isn't where the joint would break, and its own atoms may also gain by staying on the other face.", "r²SCAN": -3.03, "PBEsol": -3.27, "RPBE": -2.98}, {"member": "coincidence interface of Ir(111) with Ti(0001)", "note": "Some forms at the interface were set aside, since their host stayed below the clean cell's energy without the guest. So that cell isn't its own lowest form. A form at the interface that relaxed about 1.1 eV lower isn't counted, since in it the guest had moved into a grain. In its lowest form at the interface the guest has slipped into or just under the first layer of the Ti, and deeper places there may be lower still. In r²SCAN, PBEsol and RPBE, on the faces, the cell without the guest is magnetic, and the guest can change its moments. The clean Ir parts more easily within itself, so this isn't where the joint would break, and its own atoms may also gain by staying on the other face.", "r²SCAN": 2.98, "PBEsol": 2.74, "RPBE": 2.58}, {"member": "coincidence interface of Ir(111) with bcc Ta(110)", "note": "The clean Ir parts more easily within itself, so this isn't where the joint would break, and its own atoms may also gain by staying on the other face.", "r²SCAN": 1.8, "PBEsol": 1.56, "RPBE": 1.39}, {"member": "coincidence interface of Ir(111) with Ti-terminated TiN(111)", "note": "In r²SCAN, PBEsol and RPBE, on the faces, the cell without the guest is magnetic, and the guest can change its moments. The clean Ir parts more easily within itself, so this isn't where the joint would break, and its own atoms may also gain by staying on the other face.", "r²SCAN": -0.54, "PBEsol": -0.83, "RPBE": -0.8}, {"member": "coincidence interface of Ir(111) with Ta-terminated WC-type TaN(0001)", "note": "In r²SCAN, on the faces, the cell without the guest is magnetic, which may be an artefact. The clean Ir parts more easily within itself, so this isn't where the joint would break, and its own atoms may also gain by staying on the other face.", "r²SCAN": 0.79, "PBEsol": 0.49, "RPBE": 0.55}]}, {"quantity": "change in the ideal work of separation, in eV for each guest, when the interface is parted into two free faces, with the guest on the face of the other material", "methods_and_checks": [{"for": ["coincidence interface of Ir(111) with two sheets of graphene"], "about": "r²SCAN+rVV10 relaxations, from a learned potential's search, with the other methods as single points on those structures, scaled to their own lattices. They're at 0 K, with one guest in a small periodic cell. In our tests on 6 cases at interfaces, twice the area moved the lowest segregation energy by 0.04 eV on average (8% of the mean size, and at most 0.11 eV), and the change in the work of separation by 0.07 eV on average (8% of the mean size, and at most 0.18 eV). Harder searches on other potentials found a form over 0.05 eV lower, in the bulk or at the interface, in none of 20 random cases, and on the faces in 4 of 20. None of those tests had a compound wire or SiO2. This sort missed its lab check, of the sign of a guest's effect on adhesion. With the guest in the lowest form that counted on either face, r²SCAN (in some cases r²SCAN+rVV10) had the right sign in 12 of 13 cases where it lowers a measured adhesion, and in 6 of 11 where it raises one (3 of 11 before we found values on oxides' faces unsound, and stopped counting them). With the guest kept on the wire's face those were 9 of 13 and 9 of 11. Most of the measurements are loose, and a bare face can be far more reactive than a real one."}, {"for": ["coincidence interface of Ir(111) with Al-terminated α-Al2O3(0001)", "coincidence interface of Ir(111) with TiN(001)", "coincidence interface of Ir(111) with β-Si3N4(0001)", "coincidence interface of Ir(111) with N-terminated TiN(111)", "coincidence interface of Ir(111) with N-terminated WC-type TaN(0001)", "coincidence interface of Ir(111) with Si-terminated 3C-SiC(111)", "coherent interface of Ir(111) with Ru(0001)", "coincidence interface of Ir(111) with Ti(0001)", "coincidence interface of Ir(111) with bcc Ta(110)", "coincidence interface of Ir(111) with Ti-terminated TiN(111)", "coincidence interface of Ir(111) with Ta-terminated WC-type TaN(0001)"], "about": "r²SCAN relaxations, from a learned potential's search, with the other methods as single points on those structures, scaled to their own lattices. They're at 0 K, with one guest in a small periodic cell. In our tests on 6 cases at interfaces, twice the area moved the lowest segregation energy by 0.04 eV on average (8% of the mean size, and at most 0.11 eV), and the change in the work of separation by 0.07 eV on average (8% of the mean size, and at most 0.18 eV). Harder searches on other potentials found a form over 0.05 eV lower, in the bulk or at the interface, in none of 20 random cases, and on the faces in 4 of 20. None of those tests had a compound wire or SiO2. This sort missed its lab check, of the sign of a guest's effect on adhesion. With the guest in the lowest form that counted on either face, r²SCAN (in some cases r²SCAN+rVV10) had the right sign in 12 of 13 cases where it lowers a measured adhesion, and in 6 of 11 where it raises one (3 of 11 before we found values on oxides' faces unsound, and stopped counting them). With the guest kept on the wire's face those were 9 of 13 and 9 of 11. Most of the measurements are loose, and a bare face can be far more reactive than a real one."}, {"for": ["coincidence interface of Ir(111) with hcp Co(0001)"], "about": "In our tests on 6 cases at interfaces, twice the area moved the lowest segregation energy by 0.04 eV on average (8% of the mean size, and at most 0.11 eV), and the change in the work of separation by 0.07 eV on average (8% of the mean size, and at most 0.18 eV). Harder searches on other potentials found a form over 0.05 eV lower, in the bulk or at the interface, in none of 20 random cases, and on the faces in 4 of 20. None of those tests had a compound wire or SiO2. This sort missed its lab check, of the sign of a guest's effect on adhesion. With the guest in the lowest form that counted on either face, r²SCAN (in some cases r²SCAN+rVV10) had the right sign in 12 of 13 cases where it lowers a measured adhesion, and in 6 of 11 where it raises one (3 of 11 before we found values on oxides' faces unsound, and stopped counting them). With the guest kept on the wire's face those were 9 of 13 and 9 of 11. Most of the measurements are loose, and a bare face can be far more reactive than a real one."}], "members": [{"member": "coincidence interface of Ir(111) with two sheets of graphene", "r²SCAN+rVV10": 2.88, "rev-vdW-DF2": 2.71, "RPBE+D4": 2.69}, {"member": "coincidence interface of Ir(111) with Al-terminated α-Al2O3(0001)", "r²SCAN": 0.76, "PBEsol": 0.6, "RPBE": 0.55}, {"member": "coincidence interface of Ir(111) with TiN(001)", "r²SCAN": -2.43, "PBEsol": -2.09, "RPBE": -2.55}, {"member": "coincidence interface of Ir(111) with β-Si3N4(0001)", "note": "So its faces are metastable, and the value of a guest that disturbs them is unsure by up to about 0.8 eV. The bare Si3N4 is rough and soft. ", "r²SCAN": 1.09, "PBEsol": 0.71, "RPBE": 0.62}, {"member": "coincidence interface of Ir(111) with N-terminated TiN(111)", "r²SCAN": -0.17, "PBEsol": 0.41, "RPBE": -0.77}, {"member": "coincidence interface of Ir(111) with N-terminated WC-type TaN(0001)", "note": "In PBEsol, at the interface, there's no value. Another form or spin state lies over 0.05 eV below r²SCAN's lowest there, in that method. Relaxed again without the guest, the host of the form on the TaN ends in another form, 0.55 eV below the clean parted cell in r²SCAN. The guest's energies there count from that host, whose final single point has forces of up to 0.56 eV/Å. If it takes that form only once the guest has gone, they're too high by as much. In r²SCAN, on the faces, the cell without the guest is magnetic, which may be an artefact. So its faces are metastable, and the value of a guest that disturbs them is unsure by up to about 0.5 eV.", "r²SCAN": -3.24, "RPBE": -3.41}, {"member": "coincidence interface of Ir(111) with hcp Co(0001)"}, {"member": "coincidence interface of Ir(111) with Si-terminated 3C-SiC(111)", "note": "In r²SCAN, PBEsol and RPBE, on the faces, the cell without the guest is magnetic, and the guest can change its moments. The clean Ir parts more easily within itself, so this isn't where the joint would break, and its own atoms may also gain by staying on the other face. ", "r²SCAN": -3.06, "PBEsol": -3.4, "RPBE": -3.17}, {"member": "coherent interface of Ir(111) with Ru(0001)", "note": "The clean Ir parts more easily within itself, so this isn't where the joint would break, and its own atoms may also gain by staying on the other face.", "r²SCAN": -4.25, "PBEsol": -4.42, "RPBE": -4.09}, {"member": "coincidence interface of Ir(111) with Ti(0001)", "note": "Some forms at the interface were set aside, since their host stayed below the clean cell's energy without the guest. So that cell isn't its own lowest form. A form at the interface that relaxed about 1.1 eV lower isn't counted, since in it the guest had moved into a grain. In its lowest form at the interface the guest has slipped into or just under the first layer of the Ti, and deeper places there may be lower still. In r²SCAN, PBEsol and RPBE, on the faces, the cell without the guest is magnetic, and the guest can change its moments. The clean Ir parts more easily within itself, so this isn't where the joint would break, and its own atoms may also gain by staying on the other face.", "r²SCAN": -1.25, "PBEsol": -1.38, "RPBE": -1.46}, {"member": "coincidence interface of Ir(111) with bcc Ta(110)", "note": "The clean Ir parts more easily within itself, so this isn't where the joint would break, and its own atoms may also gain by staying on the other face.", "r²SCAN": -1.55, "PBEsol": -1.45, "RPBE": -1.69}, {"member": "coincidence interface of Ir(111) with Ti-terminated TiN(111)", "note": "In r²SCAN, PBEsol and RPBE, on the faces, the cell without the guest is magnetic, and the guest can change its moments. The clean Ir parts more easily within itself, so this isn't where the joint would break, and its own atoms may also gain by staying on the other face.", "r²SCAN": -4.24, "PBEsol": -4.28, "RPBE": -4.27}, {"member": "coincidence interface of Ir(111) with Ta-terminated WC-type TaN(0001)", "note": "In r²SCAN, on the faces, the cell without the guest is magnetic, which may be an artefact. The clean Ir parts more easily within itself, so this isn't where the joint would break, and its own atoms may also gain by staying on the other face.", "r²SCAN": -3.05, "PBEsol": -3.15, "RPBE": -3.08}]}]}